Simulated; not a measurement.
{"formula": "CsPu2Cl5", "space_group": "Immm", "property": "effective masses", "method": {"name": "r²SCAN+rVV10 without spin–orbit coupling or phonons, as the bare bands' conductivity masses, averaged over each edge's carriers at 300 K", "program": "The DFT code and BoltzTraP2 26.3.1"}, "notes": ["A carrier's mass is the harmonic mean over directions.", "The distance to the next band is the least at one k-point, among the states within 0.1 eV of the edge.", "A density-of-states mass is that of one band with both spins which would hold as many carriers.", "The moments are held in their order, which a real crystal may have lost at 300 K. Another order, even of nearly the same energy, can halve or double a heavy mass.", "In reality an actinide's 5f bands are much changed by spin–orbit coupling and by correlation, which are left out, so the figures for any edge that is made of them are only a rough guide.", "Coordinates of k are in the reciprocal axes of the conventional cell.", "The remaining notes are on the crystal's structure and ground state.", "A partly filled 5f shell has several states in r²SCAN, and a calculation can end in one that is up to 0.1 eV per atom above the lowest, with another gap and another ranking of the magnetic orders. In our tests, r²SCAN put plutonium's dihalides, Pu₂Cl₅ and Pu₂Br₅ 50 to 150 meV per atom below mixtures of the metal and the trihalide. That is doubtful, since a study of the phase diagram of Pu and PuCl₃ found no lower chloride (Los Alamos report LADC-5728).", "r²SCAN puts the filled 5f levels of plutonium too high and the empty ones too low, so the real gap may be much wider than r²SCAN's, as it was by 1.5 to 2 eV in our tests of three dioxides.", "With spin–orbit coupling a gap in r²SCAN+rVV10 is usually too narrow, so it needn't be nearer the real one than the gap without.", "r²SCAN+rVV10 can choose the wrong magnetic order, or give one to a crystal that really has none."], "caution": "Some of these results are doubtful; see the notes after them.", "structure": {"cell": {"a": 4.266, "b": 7.241, "c": 14.972}, "sites": [["Cs", "2a", 0, 0, 0], ["Pu", "4j", 0.5, 0, 0.3106], ["Cl", "2d", 0.5, 0, 0.5], ["Cl", "8l", 0, 0.2617, 0.3461]], "relaxed_in": "r²SCAN+rVV10", "starting_structure": "a calculated one from the Alexandria database"}, "values": {"electron_mass_mₑ": 0.79, "electron_masses_by_direction_mₑ": {"along a": 0.4, "along c": 1.4, "along b": 1.7}, "electron_density_of_states_mass_mₑ": 0.6, "effective_density_of_conduction_states_at_300_K_per_cm3": 1.2e+19, "conduction_bottom_at": "zone-boundary point k = (0, 0, 1)", "distance_to_the_next_conduction_band_of_its_spin_eV": 0.13, "distance_to_the_conduction_bottom_of_the_other_spin_eV": 0.4, "hole_mass_mₑ": 9.2, "hole_masses_by_direction_mₑ": {"along a": 4.3, "along c": 15, "along b": 41}, "hole_density_of_states_mass_mₑ": 8.6, "effective_density_of_valence_states_at_300_K_per_cm3": 6.3e+20, "valence_top_at": "Γ", "distance_to_the_next_valence_band_of_its_spin_eV": 0.0, "distance_to_the_valence_top_of_the_other_spin_eV": "over 3"}, "ground_state": {"method": "r²SCAN+rVV10", "program": "dft", "energy_above_hull_meV_per_atom": 0, "magnetic_order": "ferromagnetic"}, "notes_on_the_results": {"notes": ["Spin–orbit coupling, which is left out, takes much of r²SCAN+rVV10's gap, so the real masses may be far from these, and even several times lighter.", "Holes, whose edge lies at Γ: 4.31 mₑ along a, 14.6 along c and 41.1 along b, with a harmonic mean of 9.23. Their density-of-states mass, that of one band with both spins which would hold as many carriers as all their valleys do, is 8.60 mₑ. At the edge's own wavevector, the next band of its spin lies 0.16 eV lower. Among the states within 0.1 eV of the edge, that vertical distance falls to zero. The other spin's edge lies about 4.77 eV lower.", "The gap of these bands, 0.10 eV, is well under HSE06's, 1.07, so their edges may be other states than the real ones, or have other shapes.", "The remaining notes are on the crystal's structure and ground state.", "The ground state's moments on plutonium are the spins alone, without the orbital moments that spin–orbit coupling brings. The real moments on plutonium, and their order, may be quite different, or they may vanish."], "on_the_method": {"known_error": "We have no test on magnets or on bands as narrow as its holes', whose masses depend strongly on the functional, and whose real carriers often hop as small polarons."}}, "run_times": {"this_property": ["r²SCAN+rVV10 single point with band energies, 6 runs (8 atoms, 200 k-points, spin-polarised): from 40 s (bands at 23 k-points) to 1.8 min (bands at 320 k-points) on 16 vCPUs (Intel Xeon), summing to 7.0 min.", "BoltzTraP2, band interpolation and Boltzmann transport (8 atoms, 10 bands, 485 irreducible k-points): 21 s on 4 vCPUs (Intel Xeon).", "Together these used 1.9 vCPU-hours."]}}